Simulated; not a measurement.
{"formula": "Sb", "space_group": "R-3m", "property": "the elastic constants, and the bulk, shear and Young's moduli", "method": {"name": "small strains, starting from the crystal as relaxed in vdW-DF3-opt2", "program": "VASP 6.6.1", "run_in": "vdW-DF3-opt2", "as_run": ["VASP strained the relaxed crystal, in vdW-DF3-opt2."], "by_quantity": ["bulk modulus: vdW-DF3-opt2, Hill's mean"], "in_general": "The cell is strained slightly along each independent direction, its atoms are relaxed, and the elastic constants are read from the stresses, in the ground state's own method and magnetic order. The moduli are Hill's means for a dense polycrystal at 0 K. They say how a perfect crystal gives at first, and nothing of when it yields or breaks. Our DFT code, VASP or ABINIT gives the forces and stresses, and our own scripts fit the constants to them. Outside our DFT code they also relax the atoms, and they correct VASP's stress for its cutoff."}, "notes": ["VASP strained the relaxed crystal, in vdW-DF3-opt2."], "caution": "Some of these results are doubtful; see the notes after them.", "structure": {"cell": {"a": 4.363, "c": 11.325}, "sites": [["Sb", "6c", 0, 0, 0.2336]], "relaxed_in": "vdW-DF3-opt2", "starting_structure": "a measured one from the Crystallography Open Database"}, "values": {"bulk_modulus_in_GPa": 39, "shear_modulus_in_GPa": 27, "Young's_modulus_in_GPa": 66}, "notes_on_the_results": {"notes": ["Elastic constants in GPa (atoms relaxed under strains of about 1%, x along a and y in the plane of a and b): C₁₁ = 95.5, C₁₂ = 22.7, C₁₃ = 23.2, C₃₃ = 44.3, C₄₄ = 35.3, C₁₄ = −20.6.", "A polycrystal, by Hill's mean: bulk modulus 39.0 GPa, shear modulus 27.3 GPa, Young's modulus 66.4 GPa, Poisson's ratio 0.22. The crystal is so anisotropic that the mean is only a rough guide, since Reuss's and Voigt's bounds put the shear modulus between 22.1 and 32.5 GPa."]}, "run_times": {"this_calculation": ["The learned potential PET-OMat, finite-difference Hessian to precondition DFT's relaxation, 4 runs (2 atoms): 8 to 9 s each on 4 vCPUs (Intel Xeon), summing to 35 s.", "VASP, vdW-DF3-opt2 relaxation in a fixed cell for the elastic constants, 4 runs (2 atoms, 19×19×19 k-mesh): from 6.6 min (2 steps) to 9.2 min (3 steps) on 16 vCPUs, summing to 31 min.", "Together these used 8.2 vCPU-hours."]}}